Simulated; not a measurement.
{"formula": "PrVO4", "space_group": "P2_1/c", "property": "relaxed structure and formation energy", "method": {"name": "r²SCAN", "program": "our DFT code", "known_error": "On compounds of trivalent lanthanides with 4f in the core in our tests, it missed measured volumes by 1.5% and five formation enthalpies by 0.1 eV per atom on average. Its competing phases and elements may have used any of our builds. Put on one zero, their energies agreed within 0.13 meV per atom in nine of ten, but about one magnetic run in fifty ended in another state."}, "notes": ["A learned potential took the relaxation's first steps, and DFT finished it. No distortion of lower symmetry was looked for, except any that an order of spins or orbitals brings, so the crystal may be unstable against one.", "The hull is built from a list of measured and predicted phases of these elements, in the same method. Most of those were relaxed by a learned potential and then loosely by DFT, which in a few left the potential's cell as it was.", "A label such as O1 counts that element's sites, in the structure's order.", "The formation energy is relative to double hcp Pr, bcc V and O₂ molecules.", "A real form can lie above another if it is made at high pressure or temperature. DFT can also misrank two forms, as r²SCAN puts rutile above anatase, and hcp Co above bcc.", "Pr is calculated as trivalent, with its 4f electrons held in the core, so their moment and levels are left out. Its PAW file is pslibrary's, regenerated with an added f projector that was set by agreement with VASP.", "Holding 4f in the core leaves false steps in formation energy from one lanthanide to the next. In our tests against measurement, and relative to La₂O₃, the sesquioxides in plain r²SCAN are bound too weakly by 0.4 eV for each Pr, 0.25 for Nd and 0.1 for Sm, and too strongly by up to 0.1 for Tb to Er and 0.2 for Tm. Gd's and Lu's, with 4f in the valence, are 0.15 and 0.2 too weak on that scale. The steps are smaller in alloys. The energy above the hull mostly cancels these steps. A frozen 4f shell overstates the lanthanides' contraction. In our r²SCAN tests against measured cells, insulators' volumes were typically 2% too large with Pr or Nd and 1 to 2% too small with Dy to Tm, against 0.5% too large with Y, La or Lu. Pr's filled 4f level can really lie above the anions' bands, and narrow the gap greatly. Pr₂O₃'s measured optical gap is 3.9 eV (quoted by Boust et al., arXiv:2110.00400), while in our test HSE06 gave 5.3 with Pr's 4f shell frozen.", "The gap in r²SCAN is usually too narrow, unless a real 4f level lies inside it."], "structure": {"cell": {"a": 6.678, "b": 7.239, "c": 8.34, "beta": 125.81}, "sites": [["Pr", "4e", 0.1771, 0.1544, 0.2774], ["V", "4e", 0.3148, 0.6636, 0.1996], ["O", "4e", 0.1141, 0.6546, 0.6129], ["O", "4e", 0.1777, 0.0034, 0.7525], ["O", "4e", 0.3471, 0.6039, 0.0194], ["O", "4e", 0.3878, 0.2185, 0.115]], "relaxed_in": "r²SCAN", "before_relaxation": {"source": "a calculated one from the Materials Project", "space_group": "P2_1/c", "cell": {"a": 6.669, "b": 7.22, "c": 8.3, "beta": 125.65}, "sites": [["Pr", "4e", 0.1778, 0.1546, 0.2778], ["V", "4e", 0.3141, 0.6646, 0.1996], ["O", "4e", 0.112, 0.653, 0.6119], ["O", "4e", 0.1759, 0.0037, 0.7522], ["O", "4e", 0.3471, 0.6045, 0.0177], ["O", "4e", 0.3865, 0.2195, 0.1147]]}}, "values": {"formation_energy_eV_per_atom": -3.211, "energy_above_hull_meV_per_atom": 22, "band_gap_eV": 3.89, "gap_is_direct": false, "least_direct_gap_eV": 3.96, "density_g_per_cm3": 5.2, "volume_Å3_per_atom": 13.62, "magnetic_order_without_4f_moments": "none", "dimensions_of_bonding": 3, "is_polar": false, "nearest_neighbours_Å": {"V–O": 1.69, "Pr–O": 2.47}, "neighbours": {"Pr": "9 O at 2.47 to 2.93 Å [1 more O at 3.36 Å]", "V": "4 O at 1.69 to 1.72 Å [VO₄ tetrahedron, angles 100 to 116°]", "O1": "1 V at 1.71 Å and 3 Pr (1 at 2.53, 1 at 2.64 and 1 at 2.93 Å)", "O2": "1 V at 1.72 Å and 2 Pr at 2.49 and 2.51 Å", "O3": "1 V at 1.69 Å and 2 Pr at 2.49 and 2.61 Å", "O4": "1 V at 1.70 Å and 2 Pr at 2.47 and 2.50 Å"}, "shortest_distances_of_other_pairs_Å": {"Pr–V": 3.28}, "lowest_mixture_of_other_formulas": [{"formula": "Pr3VO7", "space_group": "Cmcm", "share_of_atoms": 0.611, "formation_energy_eV_per_atom": -3.296, "structure_is_by_analogy": true}, {"formula": "V2O5", "space_group": "P4/n", "share_of_atoms": 0.389, "formation_energy_eV_per_atom": -2.478, "structure_is_from": "our own calculations"}], "energy_above_that_mixture_meV_per_atom": -234}, "measured": ["Measured on PrVO4 (I41/amd): band gap 3.06 eV (optical absorption).", "Measured on PrVO4 (I41/amd): density 4.82 g/cm³.", "Measured on PrVO4 (I41/amd): density 4820 kg/m³."], "notes_on_the_results": {"notes": ["Through its 9 O, Pr shares edges with 6 Pr and 2 V, and corners with 5 V. Through its 4 O, V shares edges with 2 Pr, and corners with 5 Pr.", "The crystal lies 22 meV per atom above another structure of this formula, one from the Materials Project in space group I4_1/amd. That structure has a formation energy of −3.234 eV per atom and 14.8 Å³ per atom, and is listed with 12 atoms in its primitive cell. On its own mesh of k-points, that structure's gap is 3.4 eV in r²SCAN. The Materials Project or the COD lists a sample in that space group.", "The V₂O₅ in the mixture lies 12 meV per atom below a measured form, which is in space group Pmmn (COD 2020756).", "The relaxed crystal is itself among the listed phases, one from the Materials Project, and the Materials Project or the COD lists a sample in its space group.", "No moments survive from a start with parallel spins.", "The band gap is indirect, from the zone-boundary point k = (0.5, 0, 0) to a point near k = (0.34, 0.34, 0.09). The least direct gap lies at a point near k = (0.32, 0.17, 0.2). Here k is in the reciprocal axes of the conventional cell."]}, "run_times": {"relaxation_and_ground_state": ["The learned potential PET-OMat, first guess at the structure, which DFT may not use (24 atoms): 10 s on 4 vCPUs (AMD EPYC).", "Our DFT code, r²SCAN single point, 2 runs (24 atoms): 11 s (36 k-points, spin-polarised) and 13 s (126 k-points) on 16 vCPUs (AMD EPYC).", "Our DFT code, r²SCAN relaxation (24 atoms, 36 k-points, 6 steps): 10 s on 16 vCPUs (AMD EPYC).", "Our DFT code, r²SCAN single point with band energies, 3 runs (24 atoms, 36 k-points): from 10 s (bands at 39 k-points) to 18 s (bands at 77 k-points) on 16 vCPUs (AMD EPYC), summing to 39 s.", "Together these used 20 vCPU-minutes."]}}